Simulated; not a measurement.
{"material": "amorphous Si₆₂Sr₃₂Al₆ oxide", "nominal_atomic_percent": {"Al": 2.26, "O": 62.26, "Si": 23.4, "Sr": 12.08}, "how_its_cells_were_made": "The learned potential PET-MAD-S 1.6 cooled 6 melts of about 99 atoms (starting temperature 3900 to 4300 K) at 86 to 95 K/ps, with its pressure corrected to DFT's, to 45% of their starting temperature, and then to 300 K in a few ps. VASP, in r²SCAN+rVV10 without spin, then relaxed each glass's atoms and volume at 0 K. Springs kept the hot anions from pairing. So fast a quench leaves more disorder than a real glass has, and the composition may really crystallise or unmix.", "cells": 6, "density": {"method": "The volume that VASP's r²SCAN+rVV10 gave after the learned potential's quench.", "known_error": "It was 4% from the measured density (root mean square) in 45 oxide glasses and dense films.", "g_per_cm3": 3.13}, "thermal_conductivity": {"method": "Calculated by the harmonic theory of Allen and Feldman, in r²SCAN+rVV10 without spin, by our plane-wave PAW DFT code. That relaxed each cell's atoms again at its volume, to 0.003 eV/Å, and found its force constants by perturbation theory, at 500 eV and Γ. They were interpolated to 4×4×4 wavevectors, with the long-ranged forces of the Born charges. A mode's diffusivity sums its couplings to the others by the heat flux, and we gave that sum's delta function a Gaussian's standard deviation of 1.3 meV, which is four spacings of the lower half of the modes. The modes have Bose–Einstein statistics, and the structure is frozen at every temperature. Anharmonicity, the long free paths of sound waves, any electrons' heat and a film's interfaces are left out.", "known_error": "It usually reads low, and it failed its check on films. For about 55 bulk oxide glasses at room temperature, it gave a median 0.8 of the measured value, and 0.65 to 1.1 for eight in ten. About a quarter of those were measured as diffusivities, which we multiplied by our own heat capacities. For 19 oxide and nitride films the median was 0.8 too, but that range was 0.5 to 1.6, and it predicted the changes between one laboratory's films no better than assuming none. In–Zn and In–Ga–Zn oxides read 0.45 to 0.75, and no oxide of Hf or Zr could be checked. Other temperatures are nearly unchecked, and the cold values can be much lower still, as Si₃N₄'s was at 100 K.", "numerical_tests": "In tests on three to fourteen oxide cells each, other k-points, a higher cutoff or HSE06 moved the value at 300 K by under 2%. Twice the atoms moved Al₂O₃'s by 2%, and SiO₂'s by −1 ± 8%. VASP's force constants, with our own sum, agreed within 3% in two cells.", "cautions": ["Some of these results are doubtful; see the notes after them."], "at_300_k_w_per_m_k": 0.657, "its_standard_error_over_the_cells": 0.01, "by_cell_at_300_k_w_per_m_k": {"1": 0.623, "2": 0.663, "3": 0.625, "4": 0.703, "5": 0.636, "6": 0.691}, "thermal_diffusivity_at_300_k_mm2_per_s": 0.355, "by_temperature_w_per_m_k": {"100 K": 0.375, "150 K": 0.486, "200 K": 0.562, "250 K": 0.616, "300 K": 0.657, "400 K": 0.714, "500 K": 0.751, "600 K": 0.775}, "notes_on_the_results": {"cautions": ["In cell 4, some interpolated modes away from Γ are imaginary, and are left out."]}}, "minimum_thermal_conductivity": {"method": "Cahill and Pohl's formula, for comparison, with the speeds of sound from Voigt's averages of VASP's r²SCAN+rVV10 elastic constants. For those a learned potential proposed how the ions follow a strain.", "known_error": "For about 75 oxides and nitrides, the value at 300 K was a median 1.0 times the measured one, and 0.7 to 1.6 for eight in ten. Such cells' Young's moduli average about a fifth under the measured ones, so the speeds are probably a tenth low.", "longitudinal_and_transverse_speeds_km_per_s": [5.13, 2.88], "at_300_k_w_per_m_k": 0.9, "at_high_temperature_w_per_m_k": 1.0}, "thermodynamics": {"method": "Our harmonic sums over the same r²SCAN+rVV10 modes of our DFT code, at constant volume.", "known_error": "They weren't checked against measurements. They leave out anharmonicity, expansion, the glass transition and the configurational entropy.", "heat_capacity_j_per_g_k": {"100 K": 0.253, "150 K": 0.367, "200 K": 0.458, "250 K": 0.531, "300 K": 0.592, "400 K": 0.681, "500 K": 0.74, "600 K": 0.779}, "vibrational_entropy_at_300_k_j_per_k_and_mole_of_atoms": 17.8, "zero_point_energy_mev_per_atom": 89.3}, "vibrations": {"method": "Our sums over the same harmonic r²SCAN+rVV10 modes and Allen–Feldman diffusivities of our DFT code, with the cells pooled. A participation ratio is 1 where all atoms share a mode's energy equally.", "known_error": "They weren't checked against measurements. In four cells of various glasses, VASP's wavenumbers agreed within about 5 cm⁻¹ (root mean square). So small a cell describes the lowest band poorly, and overstates a localised mode's participation ratio.", "columns": ["per cent of the modes", "their mean diffusivity in mm²/s", "per cent of the conductivity at 300 K", "their mean participation ratio at Γ", "per cent of the infrared intensity at Γ, by the Born charges of every cell"], "by_wavenumber_per_cm": {"0 to 100": [9.5, 0.646, 26.1, 0.23, 0.8], "100 to 200": [16.7, 0.457, 31.4, 0.35, 3.6], "200 to 300": [12.6, 0.309, 14.8, 0.42, 3.6], "300 to 400": [11.5, 0.269, 10.5, 0.4, 4.2], "400 to 500": [11.7, 0.262, 9.0, 0.41, 11.0], "500 to 600": [5.6, 0.162, 2.3, 0.31, 3.2], "600 to 700": [4.9, 0.175, 1.7, 0.27, 3.8], "700 to 800": [5.6, 0.16, 1.5, 0.22, 6.5], "800 to 900": [2.7, 0.057, 0.2, 0.09, 6.4], "900 to 1000": [6.7, 0.119, 0.7, 0.14, 24.5], "1000 to 1100": [8.4, 0.208, 1.3, 0.2, 22.8], "1100 to 1200": [3.9, 0.226, 0.5, 0.12, 9.2], "1200 to 1300": [0.1, 0.195, 0.0, 0.04, 0.3]}}, "dielectric_response": {"method": "Perturbation theory in r²SCAN+rVV10 by our DFT code, on a shifted 2×2×2 mesh, with the ions' part from the harmonic modes at Γ. One soft mode can dominate that part in a cell, so these are medians over every cell.", "known_error": "These weren't themselves checked against measurements. In 356 oxide cells both constants were a median 2% above those of a method in VASP, whose static constant erred by about 25% against measured oxides. That one was 1.6 to 1.8 times too high for five of nine films with much La or Zr, and only 0.4 to 0.6 of the four highest measured constants, those of Nb₂O₅, SrTa₂O₆, LaLuO₃ and a bismuth borate.", "electronic_dielectric_constant": 2.51, "static_dielectric_constant": 7.32, "mean_born_charges_e": {"Al": 2.65, "O": -1.72, "Si": 3.06, "Sr": 2.42}}, "run_times": ["r²SCAN+rVV10 relaxation, perturbation theory with a field and Allen–Feldman sums in our DFT code, 6 runs (98 to 103 atoms): 465 to 597 s each on 16 vCPUs (AMD EPYC)."]}